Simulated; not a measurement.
{"formula": "V2MoCo", "space_group": "P4/mmm", "property": "magnetic ground state among collinear orders", "method": {"name": "r²SCAN", "program": "dft", "known_error": "On metals of V to Ni other than oxides and halides in our tests, it told rightly whether a magnet has a net moment or is an antiferromagnet in 82 of 96, made strong magnets' net moments 14% too large on average, and gave moments to 13 of 22 that have no magnetic order. Its competing phases and elements may have used any of our builds. Put on one zero, their energies agreed within 0.13 meV per atom in nine of ten, but about one magnetic run in fifty ended in another state."}, "notes": ["The moments are spins alone, and a site's is that within a sphere whose radius is about 0.4 of its atom's shortest bond.", "The polarisation is averaged over about 0.1 eV.", "Moments that are too large can reverse the polarisation's sign, as they do in iron.", "r²SCAN puts the magnetic metals Cr, Fe and Co too low in energy beside many of their compounds, so one that has been made can seem unstable, most of all where that element is among its competing phases.", "In our tests r²SCAN made most magnetic metals' net moments too large, a few by over half. A weak moment can be several times too large, and even a large one may not be real."], "caution": "Some of these results are doubtful; see the notes after them.", "values": {"magnetic_order": "ferromagnetic", "kind_of_order_is_decided_in_this_method": true, "net_moment_μB_per_formula_unit": 1.25, "magnetisation_T": 0.28, "site_moments_μB": {"Mo": -0.05, "Co": 1.48}, "spin_polarisation_at_fermi_level_percent": 55, "list_of_orders": [{"order": "parallel spins", "energy_meV_per_magnetic_atom": 0}, {"order": "spins opposed in all of the Co–Co pairs at 3.02 Å and all at 4.18 Å", "energy_meV_per_magnetic_atom": 27}, {"order": "spins opposed in half of the Co–Co pairs at 3.02 Å and half at 4.18 Å", "energy_meV_per_magnetic_atom": 41}, {"order": "spins opposed in none of the Co–Co pairs at 3.02 Å and half at 4.18 Å", "energy_meV_per_magnetic_atom": 50}]}, "structure": {"cell": {"a": 4.18, "c": 3.012}, "sites": [["V", "2e", 0, 0.5, 0.5], ["Mo", "1a", 0, 0, 0], ["Co", "1c", 0.5, 0.5, 0]], "relaxed_in": "r²SCAN", "starting_structure": "a calculated one from the Alexandria database"}, "ground_state": {"method": "r²SCAN", "program": "dft", "energy_above_hull_meV_per_atom": 40}, "notes_on_the_results": {"notes": ["By their coarse meshes of k-points, the list's energies can be several meV off.", "This is the lowest state found from 11 collinear starts. The list's distances and energies, per Co, are from rougher runs with fewer k-points, on the structure relaxed from parallel spins. With the two compared states relaxed and with the full k-points, the best other state lies 26 meV per Co higher. The list leaves out further states, from +50 up."]}}